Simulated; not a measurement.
{"title": "SiF₂ leaving (*Si)SiF₃, on Si(111), with one F on each top Si atom (after 2 F₂)", "sort": "elimination of a divalent product", "process": "chemical etching, by neutral molecules or atoms in a vacuum, with no ions, light or solvent", "equation": "(*Si)SiF₃ → *SiF + SiF₂(g)", "notation": "A star marks an atom that is bound to the rest of the solid, a dot a dangling bond, and (g) one molecule or atom in the gas.", "surface": "Si(111), with one F on each top Si atom. The surface had already been through (*Si)₃SiF + F₂(g) → (*Si)₂SiF₂ + *SiF. Then came (*Si)₂SiF₂ + F₂(g) → (*Si)SiF₃ + *SiF. Each earlier step gave the lowest such product that a search found, whatever its barrier. A freer search of one of those steps ended with another bond broken, and the search for this step didn't start from that form, whatever its energy.", "series": [{"series": "A surface atom hands back one end group and leaves with two (the atom's end groups: F₃; the atom's bonds to the solid: 1; the earlier steps: 2 × F₂; the group that moves: F)", "what_changes": "the surface and its site", "here": "Si(111), with one F on each top Si atom; site 1; (*Si)SiF₃"}, {"series": "A surface atom hands back one end group and leaves with two (the surface: Si(111), with one X on each top Si atom; the site: 1; the atom's end groups: X₃; the atom's bonds to the solid: 1; the earlier steps: 2 × X₂; the group that moves: X)", "what_changes": "the halogen X", "here": "F"}], "method": {"slab": "The slab was cut from the bulk crystal, with 3 bilayers and an H-capped back. The lowest bilayer and its H are held. For this record DFT relaxed all but the 27 held atoms of the slab's 76 (Si₅₄H₉F₁₃), in a periodic cell of 11.53 by 11.53 Å at 120° (1.15 nm²) that is 25 Å high.", "dft": "Plane-wave PAW DFT, with a cutoff of 570 eV (around which the plane waves fade out), a 2×2 mesh of k-points shifted from Γ by 0.5 and 0.5 of a step, Gaussian smearing of 0.01 eV and a dipole correction. Each gas is one molecule in a box, at the same cutoff. Structures were converged on r²SCAN+rVV10's own forces, to 0.03 eV/Å unless a doubt says otherwise, by our optimiser, in which a learned potential only chooses the next point. Each energy is then a single point with a search for lower electronic states, magnetic ones included. The values in HSE06-D3(BJ), rev-vdW-DF2 and RPBE are such single points on r²SCAN+rVV10's structures, and not those methods' own minima or saddles. RPBE has no dispersion term, so can put a state that dispersion binds, as it does a large adsorbed molecule, far too high.", "search": "Paths were searched with the potential PET-MAD (PET-MAD-S 1.6, learned from r²SCAN without spin), with D3(BJ) added. From 3 choices of reacting atoms it relaxed 99 poses with the bonds half made, tried to climb from 7 of them to saddles, and drove the bonds from 26 other starts, and found 7 paths, repeats included. 5 of the lowest paths were then tried in DFT. The record gives the lowest, preferring those without side reactions. Each saddle has a negative curvature in DFT, and was followed down on both sides. A lower path, or another reaction altogether, may exist. Beside those counts, a second search from 25 new starts, with another learned potential, offered DFT two further paths. The path that is given came from it. The lowest product was also sought by a second search, from new starts.", "clusters": "A value “on a cluster” is the slab's in HSE06-D3(BJ), plus the named method's less HSE06-D3(BJ)'s on H16F4Si9, which is cut from each structure around the reacting atoms, with H on its 16 cut bonds. A gas is its own cluster. Those runs are the DFT code's, all-electron and scalar-relativistic, with the functionals in x2c-TZVPPall with added diffuse functions, and with no counterpoise correction. Whatever the cluster leaves out, such as most of a molecule's binding by dispersion, stays the hybrid's. As a test of the cut, the change from r²SCAN+rVV10 to HSE06-D3(BJ) in the reaction energy differs by 0.01 eV between cluster and slab, or 1% of that value.", "zero_point_terms": "They are harmonic, from the vibrations of 9 atoms at and around the reacting bonds, with all the others held.", "warnings": "The optimiser's points go through the program's interface for dynamics, which can warn of a trajectory's energy whenever the search jumps to an unrelated structure. A real change of electronic state at a given structure shows against its single point, and is then listed as a doubt."}, "known_errors": ["Against seven measured activation energies of eliminations from silanes, halodisilanes and germanes in the gas, r²SCAN+rVV10 with zero-point terms was off by 0.18 eV on average (8%), and missed our mark on the changes between like reactions (0.28 eV off, or about 100% of their mean size). On those molecules ωB97M-V (7%) and CCSD(T) (5%) met our marks. Taking SiF₂, SiCl₂, GeCl₂ or GeBr₂ out of a whole dimer on a perfect (100) terrace needed about twice the energy that their measured desorption temperatures imply (2.1 eV or 93% more, for an assumed prefactor of 10¹⁴ per second), which missed our mark, so a real face probably loses them by another route.", "In a random 44 steps with a whole barrier, a harder search from another seed moved that by a mean 0.04 eV (3%), and lowered no highest saddle by over 0.05 eV, but in two it found only a barrier 0.3 or 0.5 eV (5 or 48%) higher. Of eight with a partial or stray path, it lowered one by 1.05 eV (75% of those barriers' mean). Of 11 with no barrier, it gave a saddle in one. ", "Energies are electronic ones, extrapolated to no smearing, with no zero-point, thermal or entropy terms and no spin–orbit coupling. They hold for this slab and coverage, and the slab's size wasn't varied for this case.", "A surface that earlier steps prepared may not be in its lowest form. ", "The earlier steps leave the group in a pit, where its neighbours' new atoms can press on it, and its leaving relieves that strain. "], "doubts": ["The full, ordered layer is an idealised ending.", "In the surface before the step F74 lies 2.4 Å under Si46, where it may not get directly from the gas.", "Some of these results are doubtful; see the notes after them."], "reacting_bonds": {"mechanism_searched": "The reacting Si atom hands F to the Si atom below it, and leaves.", "site_and_mechanism": "directly", "bonds_to_form": ["Si45–F73"], "bonds_to_break": ["Si46–F73", "Si46–Si45"]}, "outcome": "Three saddles were found on the path. The step's largest rise is from the surface before the step to the products apart. On its path the group first parts from its back bond, and only then hands over its F.", "values": [{"quantity": "barrier", "definition": "The energy of saddle 1 less that of the surface before the step. It's the path's largest rise from a minimum to a later saddle. The path itself starts 0.08 eV above the latter, and no barrier between those two was calculated. Each method takes its own largest such value, among the sound states that it calculated, so in RPBE it's from the surface before the step to saddle 3.", "eV": {"r²SCAN+rVV10": 1.9, "HSE06-D3(BJ)": 2.02, "rev-vdW-DF2": 1.69, "RPBE": 1.68, "ωB97M-V on a cluster": null}, "agreement": "The slab's 3 methods with dispersion span 0.33 eV, or 17% of r²SCAN+rVV10's value.", "zero_point_term_to_add_eV": {"r²SCAN+rVV10": -0.05}}, {"quantity": "reverse barrier", "definition": "The energy of saddle 1 less that of the path's end. It's the largest such rise on the way back from the path's end. Each method takes its own largest such value, among the sound states that it calculated, so in RPBE it's from the path's end to saddle 3.", "eV": {"r²SCAN+rVV10": 0.29, "HSE06-D3(BJ)": 0.49, "rev-vdW-DF2": 0.5, "RPBE": 0.53, "ωB97M-V on a cluster": null}, "agreement": "The slab's 3 methods with dispersion span 0.21 eV, or 72% of r²SCAN+rVV10's value.", "zero_point_term_to_add_eV": {"r²SCAN+rVV10": 0.01}}, {"quantity": "largest rise", "definition": "Each method's own largest rise from one state to a later one, between the reactants and the products, among the states that it calculated. In r²SCAN+rVV10 it's from the surface before the step to the products apart.", "eV": {"r²SCAN+rVV10": 2.04, "HSE06-D3(BJ)": 2.02, "rev-vdW-DF2": 1.69, "RPBE": 1.68, "ωB97M-V on a cluster": 1.68}, "agreement": "The slab's 3 methods with dispersion span 0.35 eV, or 17% of r²SCAN+rVV10's value.", "zero_point_term_to_add_eV": {"r²SCAN+rVV10": -0.09}}, {"quantity": "reaction energy", "definition": "The energy of the products apart less that of the surface before the step. It's negative where the step releases energy. The surface after is the lowest of 2 relaxed forms.", "eV": {"r²SCAN+rVV10": 2.04, "HSE06-D3(BJ)": 1.93, "rev-vdW-DF2": 1.54, "RPBE": 0.94, "ωB97M-V on a cluster": 1.59}, "agreement": "The slab's 3 methods with dispersion agree on the sign, and span 0.50 eV, or 25% of r²SCAN+rVV10's value. RPBE, without dispersion, has the same sign as r²SCAN+rVV10.", "zero_point_term_to_add_eV": {"r²SCAN+rVV10": -0.09}}, {"quantity": "reaction energy before anything leaves", "definition": "The energy of the path's end less that of the surface before the step.", "eV": {"r²SCAN+rVV10": 1.61, "HSE06-D3(BJ)": 1.53, "rev-vdW-DF2": 1.19, "RPBE": 1.15, "ωB97M-V on a cluster": 1.21}, "agreement": "The slab's 3 methods with dispersion agree on the sign, and span 0.42 eV, or 26% of r²SCAN+rVV10's value. RPBE, without dispersion, has the same sign as r²SCAN+rVV10.", "zero_point_term_to_add_eV": {"r²SCAN+rVV10": -0.07}}, {"quantity": "desorption energy of what leaves", "definition": "The energy of the products apart less that of the path's end. It includes the surface's relaxation afterwards, and no barrier to it was searched for.", "eV": {"r²SCAN+rVV10": 0.43, "HSE06-D3(BJ)": 0.4, "rev-vdW-DF2": 0.35, "RPBE": -0.22, "ωB97M-V on a cluster": 0.38}, "agreement": "The slab's 3 methods with dispersion agree on the sign, and span 0.08 eV, or 19% of r²SCAN+rVV10's value. RPBE, without dispersion, has the opposite sign to r²SCAN+rVV10.", "zero_point_term_to_add_eV": {"r²SCAN+rVV10": -0.02}}], "rate_constants": {"about": "log₁₀ of rates in s⁻¹ over one saddle at one site, by harmonic transition-state theory. Each takes its method's energies, and r²SCAN+rVV10's quantum vibrations of the atoms that the zero-point terms cover, with those under 50 cm⁻¹ raised to that. The spread is that of the methods with dispersion. It isn't the whole error, since tunnelling, other paths, anharmonic motion and the other atoms' entropy are left out. None is given where a barrier is too low for the theory, or from a molecule that the method binds by under 3kT. They haven't been checked against measurements, and aren't rates of growth or etching.", "tables": [{"of": "From the surface before the step over saddle 1. The products lie above this saddle, so the whole step can be far slower. In RPBE another of the path's rises is larger, so there the step can be slower than this.", "rates": [{"celsius": 25, "log10_per_second": {"r²SCAN+rVV10": -18.0, "HSE06-D3(BJ)": -19.9, "rev-vdW-DF2": -14.3, "RPBE": -11.8}, "spread_in_decades": 5.6}, {"celsius": 250, "log10_per_second": {"r²SCAN+rVV10": -4.3, "HSE06-D3(BJ)": -5.4, "rev-vdW-DF2": -2.2, "RPBE": -0.8}, "spread_in_decades": 3.2}, {"celsius": 600, "log10_per_second": {"r²SCAN+rVV10": 3.0, "HSE06-D3(BJ)": 2.4, "rev-vdW-DF2": 4.3, "RPBE": 5.1}, "spread_in_decades": 1.9}]}, {"of": "Backwards from the path's end over saddle 1.", "rates": [{"celsius": 25, "log10_per_second": {"r²SCAN+rVV10": 6.6, "HSE06-D3(BJ)": 3.4, "rev-vdW-DF2": 3.2, "RPBE": null}, "spread_in_decades": 3.4}, {"celsius": 250, "log10_per_second": {"r²SCAN+rVV10": 8.8, "HSE06-D3(BJ)": 7.0, "rev-vdW-DF2": 6.9, "RPBE": null}, "spread_in_decades": 1.9}, {"celsius": 600, "log10_per_second": {"r²SCAN+rVV10": 10.0, "HSE06-D3(BJ)": 8.9, "rev-vdW-DF2": 8.8, "RPBE": null}, "spread_in_decades": 1.2}]}]}, "notes": ["A separate search over sites and conformers found no product of this equation alone that lies more than 0.05 eV below this path's.", "The first search's path had its top at +1.91 eV from the surface before the step in r²SCAN+rVV10, and a saddle at which none of the step's bonds was clearly changing. So the search was repeated from another seed. That gave a path whose saddles and end reach +1.91 eV, and whose reaction energy, with any further reactions, is +2.05 eV. It was less sound or not clearly better, so this record gives the first. The first's reaction energy is +2.04 eV.", "HSE06-D3(BJ)'s values, and those on a cluster that build on them, are less sure, since the program warned of saddle 2 (dispersion reference change).", "ωB97M-V on a cluster gave no energy for saddle 1. A closed shell or a doublet on the cluster can't stand for the slab's spin."], "states": {"about": "All of these are r²SCAN+rVV10's, unless a key names another method. An atom's number is its place in the cell, and a bonded neighbour is any atom within about 1.3 times the sum of the covalent radii, which at a saddle can be a mere contact. Energies count from the surface before the step, with any arriving gas far away. An imaginary wavenumber is from DFT's curvature along a direction that the optimiser's model gave, so its size is a lower limit. Bader's charges are left out where their basins were doubtful, and on a slab with covalent bonds between like atoms, where their signs can mislead. Löwdin's are on another scale, and are too positive by the electrons that their orbitals miss, as their mean shows. Atoms' moments are Hirshfeld's. A slab's gap and edges are those of the whole thin slab at its k-points, surface states and underside included, so they aren't the material's own. Those points omit Γ, so they can overstate even the slab's gap, and serve only to compare states. Where a molecule has no bound empty level, its LUMO is a state of its box. The dipole is the whole cell's, and is positive where its positive end is on top.", "in_order": [{"state": "the surface before the step", "is": "a minimum", "energy_eV": 0.0, "lengths_Å": {"Si45–F73": 3.36, "Si46–F73": 1.58, "Si46–Si45": 2.37}, "bonded_neighbours_Å": {"Si45": "Si48 2.34, Si54 2.34, Si46 2.37, Si30 2.47", "Si46": "F64 1.57, F75 1.58, F73 1.58, Si45 2.37", "F73": "Si46 1.58"}, "loewdin_charges_e": {"Si45": -0.1, "Si46": 1.7, "F73": -0.46, "mean of all atoms": 0.05}, "gap_eV": {"r²SCAN+rVV10": 1.43, "HSE06-D3(BJ)": 1.86}, "band_edges_from_the_vacuum_eV": {"r²SCAN+rVV10": {"highest_filled": -6.97, "lowest_empty": -5.55}, "HSE06-D3(BJ)": {"highest_filled": -7.37, "lowest_empty": -5.51}}, "dipole_e_Å": -1.26}, {"state": "the path's start", "is": "a minimum", "energy_eV": 0.08, "lengths_Å": {"Si45–F73": 3.26, "Si46–F73": 1.57, "Si46–Si45": 2.4}}, {"state": "saddle 1", "is": "a saddle", "energy_eV": 1.9, "lengths_Å": {"Si45–F73": 2.91, "Si46–F73": 1.59, "Si46–Si45": 3.49}, "angles_deg": {"Si46–F73–Si45": 98, "Si46–Si45–F73": 27}, "imaginary_wavenumber_per_cm": 141, "bonded_neighbours_Å": {"Si45": "Si48 2.32, Si54 2.32, Si30 2.35", "Si46": "F64 1.57, F73 1.59, F75 1.59, Si49 2.70", "F73": "Si46 1.59"}, "loewdin_charges_e": {"Si45": 0.07, "Si46": 1.6, "F73": -0.46, "mean of all atoms": 0.05}, "moments_muB": {"cell": 0.0, "Si45": -0.35, "Si46": 0.17}, "gap_eV": {"r²SCAN+rVV10": 0.43, "HSE06-D3(BJ)": 0.66}, "dipole_e_Å": -1.29, "other_bonds_since_the_reactants": "Si46–Si49 formed"}, {"state": "intermediate 1", "is": "a minimum", "energy_eV": 1.63, "lengths_Å": {"Si45–F73": 2.84, "Si46–F73": 1.6, "Si46–Si45": 4.04}, "other_bonds_since_the_reactants": "Si46–Si49 formed"}, {"state": "saddle 2", "is": "a saddle", "energy_eV": 1.68, "lengths_Å": {"Si45–F73": 2.19, "Si46–F73": 1.66, "Si46–Si45": 3.68}, "angles_deg": {"Si46–F73–Si45": 146, "Si46–Si45–F73": 15}, "imaginary_wavenumber_per_cm": 77, "bonded_neighbours_Å": {"Si45": "F73 2.19, Si54 2.32, Si48 2.34, Si30 2.38", "Si46": "F64 1.57, F75 1.58, F73 1.66, Si49 2.38", "F73": "Si46 1.66, Si45 2.19"}, "loewdin_charges_e": {"Si45": 0.36, "Si46": 1.57, "F73": -0.44, "mean of all atoms": 0.05}, "gap_eV": {"r²SCAN+rVV10": 0.78, "HSE06-D3(BJ)": 1.21}, "dipole_e_Å": -1.19, "other_bonds_since_the_reactants": "Si46–Si49 formed"}, {"state": "intermediate 2", "is": "a minimum", "energy_eV": 1.65, "lengths_Å": {"Si45–F73": 1.86, "Si46–F73": 1.75, "Si46–Si45": 3.5}, "other_bonds_since_the_reactants": "Si46–Si49 formed"}, {"state": "saddle 3", "is": "a saddle", "energy_eV": 1.9, "lengths_Å": {"Si45–F73": 1.65, "Si46–F73": 2.3, "Si46–Si45": 3.55}, "angles_deg": {"Si46–F73–Si45": 127, "Si46–Si45–F73": 31}, "imaginary_wavenumber_per_cm": 64, "bonded_neighbours_Å": {"Si45": "F73 1.65, Si54 2.32, Si48 2.34, Si30 2.36", "Si46": "F64 1.59, F75 1.59, Si49 2.83", "F73": "Si45 1.65"}, "loewdin_charges_e": {"Si45": 0.51, "Si46": 1.21, "F73": -0.44, "mean of all atoms": 0.05}, "gap_eV": {"r²SCAN+rVV10": 1.48, "HSE06-D3(BJ)": 1.91}, "dipole_e_Å": -1.02, "other_bonds_since_the_reactants": "Si46–Si49 formed"}, {"state": "the path's end", "is": "a minimum", "energy_eV": 1.61, "lengths_Å": {"Si45–F73": 1.64, "Si46–F73": 2.93, "Si46–Si45": 4.36}, "bonded_neighbours_Å": {"Si45": "F73 1.64, Si48 2.32, Si54 2.34, Si30 2.41", "Si46": "F64 1.60, F75 1.62", "F73": "Si45 1.64"}, "loewdin_charges_e": {"Si45": 0.58, "Si46": 1.1, "F73": -0.46, "mean of all atoms": 0.05}, "gap_eV": {"r²SCAN+rVV10": 1.51, "HSE06-D3(BJ)": 1.94}, "dipole_e_Å": -0.98}, {"state": "the surface after the step", "is": "a minimum", "lengths_Å": {"Si45–F73": 1.62}, "bonded_neighbours_Å": {"Si45": "F73 1.62, Si48 2.32, Si54 2.34, Si30 2.40", "F73": "Si45 1.62"}, "loewdin_charges_e": {"Si45": 0.59, "F73": -0.46, "mean of all atoms": 0.05}, "gap_eV": {"r²SCAN+rVV10": 1.5, "HSE06-D3(BJ)": 1.93}, "band_edges_from_the_vacuum_eV": {"r²SCAN+rVV10": {"highest_filled": -6.87, "lowest_empty": -5.37}, "HSE06-D3(BJ)": {"highest_filled": -7.25, "lowest_empty": -5.32}}, "dipole_e_Å": -1.17}, {"state": "the leaving gas", "is": "a molecule of SiF₂", "bonded_neighbours_Å": {"Si46": "F64 1.60, F75 1.60"}, "loewdin_charges_e": {"Si46": 1.11, "mean of all atoms": 0.06}, "homo_lumo_gap_eV": {"r²SCAN+rVV10": 4.47, "HSE06-D3(BJ)": 5.39}}]}, "structures": {"about": "Positions in Å of the reacting groups and the atoms that hold them, with the vacuum along +z. The minima and saddles are r²SCAN+rVV10's. The slab is periodic in its plane, so two bonded atoms may be printed a cell apart.", "the path's start": "Si30 3.88 2.29 11.62; Si45 3.91 2.11 14.09; Si46 4.16 3.51 16.02; Si48 5.78 0.80 14.56; Si49 7.44 4.34 14.51; Si54 1.85 1.09 14.59; F64 5.44 2.93 16.75; F73 2.95 3.25 16.99; F75 4.45 5.07 16.02", "saddle 1": "Si30 3.86 2.25 11.44; Si45 3.88 2.05 13.78; Si46 5.27 3.83 16.45; Si48 5.78 0.94 14.51; Si49 7.30 4.29 14.73; Si54 1.86 1.23 14.57; F64 6.07 3.48 17.75; F73 3.94 2.97 16.54; F75 4.78 5.34 16.56", "saddle 2": "Si30 3.85 2.27 11.46; Si45 3.84 1.85 13.80; Si46 5.44 3.85 16.45; Si48 5.82 0.80 14.50; Si49 7.24 4.25 14.94; Si54 1.77 1.17 14.57; F64 5.52 3.07 17.81; F73 4.28 3.02 15.59; F75 4.68 5.21 16.74", "saddle 3": "Si30 3.85 2.19 11.41; Si45 3.93 2.00 13.76; Si46 5.21 3.92 16.45; Si48 5.81 0.83 14.51; Si49 7.39 4.42 14.70; Si54 1.87 1.31 14.56; F64 4.08 2.90 16.90; F73 4.49 3.45 14.31; F75 4.48 5.33 16.60", "the path's end": "Si30 3.87 2.28 11.53; Si45 3.96 2.03 13.93; Si46 4.05 4.63 17.43; Si48 5.82 0.76 14.51; Si49 7.37 4.31 14.52; Si54 1.88 1.20 14.58; F64 2.51 4.21 17.31; F73 4.52 3.21 14.91; F75 4.09 5.79 16.29"}, "notes_on_the_results": {"doubts": ["At saddle 1 none of the step's own bonds is clearly forming or breaking: each is either well beyond a bond's length or little changed by the unstable mode, in which Si49 moves most. So it's either a very loose saddle or that of another motion on the way, such as a group's turning. Values that rest on it are this path's, and a better path may lie lower."]}, "run_times": ["search for the lowest product with the learned potential PET-MAD and D3(BJ), 4 runs (74 to 76 atoms): 139 to 275 s each on 16 vCPUs (AMD EPYC, Intel Xeon).", "r²SCAN+rVV10 relaxation, with the learned potential PET-MAD choosing the steps, 14 runs (72 to 76 atoms): 29 to 215 s each on 16 vCPUs (AMD EPYC, Intel Xeon).", "r²SCAN+rVV10 single point, with a search for lower electronic states, 42 runs (72 to 76 atoms): 42 to 263 s each on 16 vCPUs (AMD EPYC, Intel Xeon).", "r²SCAN+rVV10 relaxation of a molecule in the DFT code, with the learned potential PET-MAD choosing the steps, 3 runs (2 to 3 atoms): 16 to 36 s each on 8 vCPUs (AMD EPYC).", "r²SCAN+rVV10 single point of a molecule in the DFT code, with a search for lower electronic states, 3 runs (2 to 3 atoms): 18 to 35 s each on 8 vCPUs (AMD EPYC).", "relaxations with the learned potential PET-MAD and D3(BJ) (76 atoms): 216 s on 8 vCPUs (AMD EPYC).", "search for the step's paths with the learned potential PET-MAD and D3(BJ), 2 runs (76 atoms): 4,234 to 4,286 s each on 16 vCPUs (AMD EPYC).", "starts for a second search with the learned potential PET-MAD and D3(BJ), 2 runs (76 atoms): 220 to 340 s each on 8 vCPUs (AMD EPYC).", "searches for saddles and their ends with a learned potential, and not DFT, 2 runs (76 atoms): 87 to 150 s each on one shared H100.", "single points on a second search's paths with the learned potential PET-MAD and D3(BJ), 2 runs (76 atoms): 45 to 72 s each on 4 vCPUs (AMD EPYC).", "r²SCAN+rVV10 search for saddles and their ends in the DFT code, with the learned potential PET-MAD choosing the steps, 4 runs (76 atoms): 938 to 3,454 s each on 16 vCPUs (AMD EPYC).", "first guesses at the step's saddles with the learned potential PET-MAD and D3(BJ) (76 atoms): 240 s on 16 vCPUs (AMD EPYC).", "relaxations with a learned potential, and not DFT (73 atoms): 11 s on one shared H100.", "checks of the proposed structures with the learned potential PET-MAD and D3(BJ) (76 atoms): 19 s on 8 vCPUs (AMD EPYC).", "rev-vdW-DF2 single point of a molecule in the DFT code, with a search for lower electronic states, 2 runs (3 atoms): 12 to 17 s each on 8 vCPUs (AMD EPYC).", "RPBE single point of a molecule in the DFT code, with a search for lower electronic states, 2 runs (3 atoms): 7 to 11 s each on 8 vCPUs (AMD EPYC).", "HSE06-D3(BJ) single point of a molecule in the DFT code, with a search for lower electronic states, 2 runs (3 atoms): 14 to 21 s each on 8 vCPUs (AMD EPYC).", "rev-vdW-DF2 single point, with a search for lower electronic states (76 atoms): 44 s on 16 vCPUs (AMD EPYC).", "RPBE single point, with a search for lower electronic states (76 atoms): 36 s on 16 vCPUs (AMD EPYC).", "HSE06-D3(BJ) single point, with a search for lower electronic states (76 atoms): 15 s on one H200.", "rev-vdW-DF2 single points on 5 structures in the DFT code, with a search for lower electronic states, 2 runs (76 atoms): 413 to 507 s each on 16 vCPUs (AMD EPYC, Intel Xeon).", "RPBE single points on 5 structures in the DFT code, with a search for lower electronic states, 2 runs (76 atoms): 277 to 302 s each on 16 vCPUs (AMD EPYC).", "HSE06-D3(BJ) single points on 5 structures in the DFT code, with a search for lower electronic states, 2 runs (76 atoms): 67 to 97 s each on one H200.", "r²SCAN+rVV10 force constants by finite differences in the DFT code, 11 runs (73 to 76 atoms): 463 to 4,258 s each on 16 vCPUs (AMD EPYC 9755, Intel Xeon 6975P-C, Intel Xeon Platinum 8488C).", "r²SCAN+rVV10 force constants by finite differences in the DFT code, 2 runs (3 atoms): 45 to 67 s each on 8 vCPUs (AMD EPYC).", "single points of a molecule or a capped cluster in HSE06-D3(BJ), ωB97M-V, r²SCAN+rVV10, in a triple-zeta basis, in the DFT code, 6 runs (3 to 29 atoms): 4 to 65 s each on 8 vCPUs (AMD EPYC)."]}